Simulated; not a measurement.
{"formula": "BN", "space_group": "P6_3/mmc", "property": "point defect", "of": {"defect": "interstitial Li"}, "method": {"name": "r²SCAN+rVV10 supercell at one k-point, searched from several starting structures in PBEsol, corrected for its size, and set against HSE06's band edges", "program": "VASP 6.6.1, with our DFT code for the band edges and the permittivity, and pydefect 0.10.1 for the correction"}, "notes": ["Charges from +1 to −1 were calculated, in a supercell of 96 atoms whose images lie 10.0 Å apart. There, at one mean-value k-point, away from Γ, VASP relaxed four defect structures with PBEsol, and then, with r²SCAN+rVV10, the best at each charge that the defect held. A relaxation stops, often at its first step in the second functional, once it is predicted to gain under 4 meV more in the first or 8 meV in the second, and that gain is counted. One that runs out of steps may have up to 50 meV left. The size correction (after Kumagai and Oba) uses a static permittivity of 3.0 to 6.3 by axis.", "Only its likeliest places were calculated, so a lower one may have been missed. Only the nearest neighbours are listed, so longer bonds may be left out. HSE06 often makes so wide a gap too narrow, by a few tenths of an eV or, in the widest, by over 2 eV, so levels may lie further from one edge or both than is given, and one just inside the true gap may be missed. The edges' error also passes into the formation energies of charged states, and of those with a shallow or localised carrier.", "The remaining notes are on the crystal's structure and ground state.", "A crystal with this formula and space group has been made, but this one began from another, predicted structure, and needn't have the same arrangement of atoms.", "The gap in r²SCAN+rVV10 is typically 20 to 30% too narrow, by our tests."], "caution": "Some of these results are doubtful; see the notes after them.", "values": {"host_band_gap_eV": 4.87, "stable_charges": [1, 0], "further_charges_may_be_stable": true, "transition_levels": [{"charges": "+1/0", "above_valence_band_eV": null, "below_conduction_band_eV": null}], "formation_energy_with_fermi_level_at_valence_band_top_eV": {"+1": -2.4, "0": null}, "formation_energy_with_fermi_level_in_mid_gap_eV": 0.03, "growth_for_these_energies": {"favours_the_defect": "most", "chemical_potentials_from_elements_at_0_K_eV": {"Li": -0.18}, "in_equilibrium_with": ["solid LiB₃ from the Materials Project", "solid Li₃BN₂ from the Materials Project"]}, "unpaired_electrons": {"+1": 0, "0": 1}}, "structure": {"cell": {"a": 2.5, "c": 6.587}, "sites": [["B", "2b", 0, 0, 0.25], ["N", "2c", "1/3", "2/3", 0.25]], "relaxed_in": "r²SCAN+rVV10", "starting_structure": "a calculated one from the Alexandria database"}, "ground_state": {"method": "r²SCAN+rVV10", "program": "our DFT code", "energy_above_hull_meV_per_atom": 0, "magnetic_order": "none"}, "notes_on_the_results": {"notes": ["The perfect crystal gains by a distortion that a defect or a carrier set off in another calculation, so it is probably unstable at 0 K, and these numbers are for the undistorted form.", "Aligned by the mean electrostatic potential, HSE06's valence-band top lies 0.53 eV below r²SCAN+rVV10's, and its conduction-band bottom 0.19 eV above r²SCAN+rVV10's, whose gap is 4.16 eV with the supercell's settings. Unless it is said below, a deep level stays put while those edges move, so its depth changes by that edge's shift.", "It isn't known whether the defect can turn negative.", "At a charge of +1, it has 4 N at 1.98 to 2.17 Å and 3 B at 2.24 Å. At a charge of 0 the defect has the localised electron. It is shared by two B, which close from 3.15 to 2.27 Å and hold 29% and 13% of its orbital. Farther out, one Li at 2.48 Å moves most, by 1.42 Å.", "From its element at 0 K, whatever else that would form, it costs 0.18 eV less.", "The following capture's numbers are only for information, and aren't settled, since the energy of one of its two charges isn't. At a charge of 0 the defect can capture a hole from the valence-band top, which frees 4.01 eV. The atoms then move, by 4.9 amu^½ Å in mass-weighted distance, and give 1.72 eV to phonons, so the emission peaks at 2.29 eV. Of that relaxation, 0.12 eV is the correction for the cell's size, mostly for the ions' polarisation beyond it. The motion and its forces are only those within the cell. By the forces that set off that motion, the phonons' mean energy is 79 meV, and so the Huang–Rhys factor is 22. That makes the band 0.87 eV wide at half its height in the cold, and 0.91 eV at 300 K. The two states' parabolas cross 0.76 eV up, which is the classical barrier to capture without light. Any error in HSE06's gap passes into these energies.", "At a charge of 0 the electron is loosely trapped. In our tests such ones came out up to 1.1 eV deeper than in HSE06, so that charge's energy and levels aren't settled.", "These numbers aren't settled, and are only for information. With the Fermi level at the valence-band top, the formation energy came out at 1.61 eV at a charge of 0. A localised carrier's energy is from an orbital of the distorted cell without it, and moves with its band edge from r²SCAN to HSE06. Counted from the valence-band top, the runs put the level (+1/0) at 4.01 eV.", "N₂ is taken as no richer than at 1000 K and 1 bar, and all else is at 0 K. With the Fermi level less than 2.40 eV above the valence-band top its energy is below zero, so it would form until it had pushed the Fermi level back."], "on_the_method": {"known_error": "This sort of defect wasn't checked systematically, but donors' levels deeper than 0.1 eV were 0.4 eV from measured ones on average, and anion vacancies' 0.6 eV; formation energies were 0.5 eV off for Schottky and Frenkel pairs, nearly all in halides, and a like calculation of neutral oxygen vacancies was 0.8 eV off."}}, "run_times": {"this_property": ["Our DFT code, r²SCAN single point, 2 runs (4 atoms): 3 s (324 k-points) and 4 s (1,350 k-points) on 4 vCPUs (AMD EPYC).", "Our DFT code, r²SCAN single point with band energies, 4 runs (4 atoms, 324 k-points): from 3 s (bands at 15 k-points) to 5 s (bands at 158 k-points) on 4 vCPUs (AMD EPYC), summing to 15 s.", "Our DFT code, HSE06 single point with band energies (4 atoms, 192 k-points, bands at 5 k-points): 9 s on 16 vCPUs (AMD EPYC).", "Our DFT code, r²SCAN single point with band energies (4 atoms, 720 k-points, bands at 4 k-points): 4 s on 4 vCPUs (AMD EPYC).", "Our DFT code, r²SCAN DFPT Γ-point phonons, permittivity and Born charges with their ground state (4 atoms, 324 k-points, further k-points of its own for the field's response): 11 s on 4 vCPUs (AMD EPYC).", "pydefect, finite-size charge corrections, 9 runs: 3 to 6 s each on 4 vCPUs (AMD EPYC), summing to 38 s.", "Its runs, timed or not, include those on the perfect crystal, and any on an element, but not those behind its hull of competing phases."]}}